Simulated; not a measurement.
{"formula": "La3Rh2Au2Ge4", "space_group": "Immm", "property": "relaxed structure and formation energy", "method": {"name": "r²SCAN", "program": "our DFT code", "known_error": "On alloys and other crystals with few anions or none in our tests, it missed measured formation enthalpies by 0.05 eV per atom and volumes by 1.5% on average. Its competing phases and elements may have used any of our builds. Put on one zero, their energies agreed within 0.13 meV per atom in nine of ten, but about one magnetic run in fifty ended in another state."}, "notes": ["A learned potential took the relaxation's first steps, and DFT finished it. No distortion of lower symmetry was looked for, except any that an order of spins or orbitals brings, so the crystal may be unstable against one.", "The values with spin–orbit coupling rest on a further run, with no atom moved. All the others leave it out. In our tests on six compounds, our DFT code and VASP differed by 0.01 eV per atom on average in the coupling's effect on the formation energy.", "The hull is built from a list of measured and predicted phases of these elements, in the same method. Most of those were relaxed by a learned potential and then loosely by DFT, which in a few left the potential's cell as it was.", "In our tests the cohesive energies of 22 transition metals missed by 0.4 eV per atom on average, and a compound carries its elements' errors in proportion.", "The states at the Fermi level are averaged over about 0.1 eV.", "A label such as La1 counts that element's sites, in the structure's order.", "The formation energy is relative to double hcp La, fcc Rh, fcc Au and diamond Ge.", "Our list of phases has no other structure of this formula, so none was compared."], "structure": {"cell": {"a": 4.218, "b": 4.329, "c": 25.827}, "sites": [["La", "2a", 0, 0, 0], ["La", "4j", 0.5, 0, 0.3497], ["Rh", "4i", 0, 0, 0.2499], ["Au", "4j", 0.5, 0, 0.0993], ["Ge", "4i", 0, 0, 0.4512], ["Ge", "4j", 0.5, 0, 0.2001]], "relaxed_in": "r²SCAN", "before_relaxation": {"source": "a calculated one from the Open Quantum Materials Database", "space_group": "Immm", "cell": {"a": 4.197, "b": 4.364, "c": 26.04}, "sites": [["La", "2a", 0, 0, 0], ["La", "4j", 0.5, 0, 0.3495], ["Rh", "4i", 0, 0, 0.2503], ["Au", "4j", 0.5, 0, 0.099], ["Ge", "4i", 0, 0, 0.4516], ["Ge", "4j", 0.5, 0, 0.1995]]}}, "values": {"formation_energy_eV_per_atom": -0.957, "energy_above_hull_meV_per_atom": 16, "cohesive_energy_eV_per_atom": 5.05, "band_gap_eV": 0.0, "states_at_fermi_level_per_eV_per_atom": 0.55, "unenhanced_sommerfeld_coefficient_mJ_per_K2_per_mol_of_atoms": 1.29, "density_g_per_cm3": 9.21, "volume_Å3_per_atom": 21.43, "magnetic_order": "none", "formation_energy_with_spin_orbit_eV_per_atom": -0.971, "band_gap_with_spin_orbit_eV": 0.0, "states_at_fermi_level_with_spin_orbit_per_eV_per_atom": 0.54, "dimensions_of_bonding": 3, "is_polar": false, "nearest_neighbours_Å": {"Rh–Ge": 2.47, "Ge–Ge": 2.52, "Au–Ge": 2.53, "La–Ge": 3.27}, "neighbours": {"La1": "8 Ge at 3.27 Å and 4 Au at 3.32 Å", "La2": "6 Ge (4 at 3.28 and 2 at 3.37 Å), 4 Au at 3.30 Å and 4 Rh (2 at 3.33 and 2 at 3.36 Å) [1 more Ge at 3.86 Å]", "Rh": "4 Ge (2 at 2.47 and 2 at 2.52 Å), 4 Rh at 3.02 Å and 4 La (2 at 3.33 and 2 at 3.36 Å)", "Au": "3 Ge (2 at 2.53 and 1 at 2.60 Å) and 6 La (4 at 3.30 and 2 at 3.32 Å)", "Ge1": "1 Ge at 2.52 Å, 2 Au at 2.53 Å and 6 La (4 at 3.27 and 2 at 3.37 Å)", "Ge2": "4 Rh (2 at 2.47 and 2 at 2.52 Å), 1 Au at 2.60 Å and 4 La at 3.28 Å [1 more La at 3.86 Å]"}, "lowest_mixture_of_other_formulas": [{"formula": "LaAuGe", "space_group": "P6_3mc", "share_of_atoms": 0.545, "formation_energy_eV_per_atom": -0.977, "structure_is_from": "the Materials Project"}, {"formula": "LaRh2Ge2", "space_group": "I4/mmm", "share_of_atoms": 0.455, "formation_energy_eV_per_atom": -0.967, "structure_is_from": "the Materials Project"}], "energy_above_that_mixture_meV_per_atom": 16}, "notes_on_the_results": {"notes": ["No lower state came from starting with parallel or opposed spins."]}, "run_times": {"relaxation_and_ground_state": ["The learned potential PET-MAD, first guess at the structure, which DFT may not use (11 atoms): 20 s on 4 vCPUs (Intel Xeon).", "Our DFT code, r²SCAN single point, 8 runs (11 atoms): from 14 s (144 k-points, light settings) to 43 s (144 k-points, spin-polarised, light settings) on 4 vCPUs (AMD EPYC), summing to 3.5 min.", "Our DFT code, r²SCAN single point, 4 runs (22 atoms, spin-polarised, light settings): from 18 s (72 k-points) to 34 s (100 k-points) on 16 vCPUs (AMD EPYC), summing to 1.7 min.", "Our DFT code, r²SCAN relaxation, 2 runs (11 atoms): 13 s (144 k-points, 5 steps) and 22 s (400 k-points, 4 steps) on 16 vCPUs (AMD EPYC).", "Our DFT code, r²SCAN single point with band energies (11 atoms, 200 k-points, bands at 174 k-points): 17 s on 16 vCPUs (AMD EPYC).", "Our DFT code, r²SCAN single point with density of states (11 atoms, 147 k-points, 1,176-point k-mesh for the density of states): 12 s on 16 vCPUs (AMD EPYC).", "Our DFT code, r²SCAN+SOC single point with density of states (11 atoms, 147 k-points, 1,176-point k-mesh for the density of states): 53 s on 16 vCPUs (AMD EPYC).", "Together these used 74 vCPU-minutes."]}}